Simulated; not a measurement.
{"formula": "YMgInS4", "space_group": "Imma", "property": "lattice thermal conductivity", "of": {"temperature_K": 300}, "method": {"name": "the phonons' Boltzmann equation with three-phonon, four-phonon and isotope scattering, and wave-like tunnelling between branches, on forces from r²SCAN", "program": "The DFT code, phono3py 4.13 and FourPhonon 1.3, with our own scripts for the force constants", "known_error": "In our test of r²SCAN near 300 K on 44 crystals that are bonded in three dimensions, it lay typically 13% above single crystals' measured values and 50% above polycrystals', and one in ten was off by a factor of 2."}, "notes": ["The crystal is taken as perfectly ordered, and any mixing of its elements on one kind of site, as in a solid solution, would usually lower the conductivity, and greatly if their masses differ widely.", "The conductivity is a mean over directions, for the perfect lattice as it is at 0 K, whether or not that survives to this temperature.", "The force constants were fitted to the forces in 100 randomly displaced supercells, with Born charges found by perturbation theory with r²SCAN.", "The strongest bonds set the cubic forces' share, which says little of a loosely held atom.", "The carriers' medians are weighted by the heat that each mode carries, and that of the free path needn't be the product of the other two. These medians follow whichever modes still carry the heat, so more scattering can raise them.", "Branches are counted from the lowest at each wavevector.", "The phonons' mesh has 630 wavevectors, and a listed mode's share of the heat is that of all its equivalent wavevectors together. The modes nearest Γ also stand for the longer waves that the mesh misses, so their shares, and those of the lowest frequencies, depend on the mesh.", "Tunnelling between branches is in the conductivity, and is left out of the shares of the heat and of the medians.", "An element's sites are numbered in the order in which the structure lists them.", "Wavevectors q are in the reciprocal axes of the conventional cell.", "The remaining notes are on the crystal's structure and ground state.", "The gap in r²SCAN is typically 20 to 30% too narrow, by our tests."], "values": {"conductivity_W_per_m_K": 6.5, "conductivity_by_axis_W_per_m_K": {"a": 6.7, "b": 6.7, "c": 6.1}, "isotopically_pure_conductivity_W_per_m_K": 6.5, "conductivity_in_100_nm_grains_W_per_m_K": 3.1, "conductivity_by_axis_within_one_100_nm_grain_W_per_m_K": {"a": 3.2, "b": 3.5, "c": 2.7}, "frequency_below_which_heat_is_carried_in_100_nm_grains_cm-1": {"50%": 58, "90%": 152}, "percent_of_heat_by_the_lowest_three_branches_in_100_nm_grains": 63, "lattice_thermal_diffusivity_mm2_per_s": 4.0, "isochoric_heat_capacity_MJ_per_m3_K": 1.62, "heat_carriers": {"median_free_path_nm": 140, "median_speed_km_per_s": 2.9, "median_lifetime_ps": 41, "percent_of_heat_capacity_that_carries_half_the_heat": 0.42}, "frequency_below_which_heat_is_carried_cm-1": {"50%": 41, "90%": 108}, "percent_of_heat_by_frequency_cm-1": {"0 to 20": 14, "20 to 40": 34, "40 to 60": 27, "60 to 80": 9, "80 to 100": 4, "100 to 120": 3, "120 to 140": 2, "140 to 160": 2, "over 160": 4}, "percent_of_heat_by_branch": {"1": 21, "2": 37, "3": 23, "4": 2, "5": 1, "6": 1, "7 to 42": 14}, "modes_that_carry_the_most_heat": [{"branch": 3, "at": "q = (1/9, 0, 1/5)", "equivalent_wavevectors": 4, "frequency_cm-1": 43, "speed_km_per_s": 5.4, "lifetime_ps": 58, "percent_of_heat": 3.4}, {"branch": 3, "at": "q = (1/9, 0, 0)", "equivalent_wavevectors": 2, "frequency_cm-1": 26, "speed_km_per_s": 5.4, "lifetime_ps": 130, "percent_of_heat": 3.3}, {"branch": 2, "at": "q = (1/9, 1/7, 1/5)", "equivalent_wavevectors": 8, "frequency_cm-1": 31, "speed_km_per_s": 3.0, "lifetime_ps": 100, "percent_of_heat": 3.3}, {"branch": 2, "at": "q = (0, 0, 1/5)", "equivalent_wavevectors": 2, "frequency_cm-1": 20, "speed_km_per_s": 3.1, "lifetime_ps": 260, "percent_of_heat": 3.2}, {"branch": 2, "at": "q = (1/9, 0, 0)", "equivalent_wavevectors": 2, "frequency_cm-1": 15, "speed_km_per_s": 3.1, "lifetime_ps": 360, "percent_of_heat": 3.2}, {"branch": 2, "at": "q = (0, 1/7, 0)", "equivalent_wavevectors": 2, "frequency_cm-1": 19, "speed_km_per_s": 3.0, "lifetime_ps": 260, "percent_of_heat": 3.1}, {"branch": 2, "at": "q = (1/9, 1/7, 0)", "equivalent_wavevectors": 4, "frequency_cm-1": 24, "speed_km_per_s": 2.9, "lifetime_ps": 170, "percent_of_heat": 2.9}, {"branch": 3, "at": "q = (0, 1/7, 0)", "equivalent_wavevectors": 2, "frequency_cm-1": 35, "speed_km_per_s": 5.6, "lifetime_ps": 69, "percent_of_heat": 2.8}], "heat_capacity_weighted_anharmonic_linewidth_percent_of_frequency": 1.9, "cubic_forces_at_classical_thermal_displacements_percent_of_harmonic": 21, "four_phonon_percent_of_heat_carrying_phonons_scattering": 7, "tunnelling_percent_of_conductivity": 3}, "structure": {"cell": {"a": 7.718, "b": 7.772, "c": 10.917}, "sites": [["Y", "4a", 0, 0, 0], ["Mg", "4c", 0.25, 0.25, 0.25], ["In", "4e", 0, 0.25, 0.6317], ["S", "8h", 0, 0.0213, 0.2485], ["S", "8i", 0.2446, 0.25, 0.0089]], "relaxed_in": "r²SCAN", "starting_structure": "a calculated one from the Alexandria database"}, "ground_state": {"method": "r²SCAN", "program": "dft", "energy_above_hull_meV_per_atom": 28, "magnetic_order": "none"}, "notes_on_the_results": {"notes": ["The conductivity would be 8% higher without four-phonon scattering, and unchanged in the relaxation-time approximation.", "Our own correction for the longest sound waves, which phono3py's mesh samples poorly, gives 16% of the conductivity.", "The grains' walls are taken to scatter every phonon. The conductivity in grains includes 0.22 W/(m K) of tunnelling, which was calculated again with the walls' scattering added to the modes' widths. The values by axis within one grain include tunnelling.", "Tunnelling isn't calculated again for the mean values without four-phonon scattering and with one isotope of each element, but is held at 0.22 W/(m K).", "By the fitted force constants, the lowest optical mode at Γ is 71 cm⁻¹, moving the atoms mostly along c, with 66% of its kinetic energy on Y and 24% on S (24% on S1); and the lowest mode of the waves that double the cell, at q = (1/2, 0, 1/2), is 49 cm⁻¹, with 40% of its kinetic energy on Y, 31% on S (17% on S1 and 14% on S2) and 25% on In. A mode can be low because its atoms are heavy, so these shares needn't show which atom is held most loosely.", "A separate calculation of its harmonic spectrum, by frozen waves, found no imaginary mode at its own wavevectors."]}, "run_times": {"this_property": ["Drawing of randomly displaced supercells: 1 s on 4 vCPUs (AMD EPYC).", "r²SCAN single point, 104 runs: from 6 s (42 atoms, 9 k-points) to 27 s (70 atoms, 12 k-points) on 16 vCPUs, summing to 25 min.", "r²SCAN DFPT permittivity and Born charges with their ground state (14 atoms, 4×4×4 k-mesh, 5×5×5 k-mesh for the density and further k-points of its own for the field's response): 59 s on 16 vCPUs (AMD EPYC).", "phono3py and FourPhonon, phonon Boltzmann transport with three-phonon scattering and randomly sampled four-phonon processes, after a fit of force constants to given forces (14 atoms, 630 three-phonon q-points): 3.9 min on 16 vCPUs (AMD EPYC).", "Together these used 7.9 vCPU-hours."]}}